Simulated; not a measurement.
{"formula": "ThNiIn", "space_group": "P-62m", "property": "Bader charges", "method": {"name": "r²SCAN, with Bader's analysis of the density", "program": "our DFT code", "known_error": "In our tests on over 100 crystals, our DFT code's and VASP's mean charges of an element differed by 0.01 e in the median, and by about 0.3 e at most, in perchlorates, where our DFT code's match a calculation with all the electrons."}, "notes": ["Sites are numbered by element in the order of the structure's list, and are given only where an element's atoms differ by 0.05 e or more.", "A Bader charge is not an oxidation state: in a salt it's usually smaller, and in an alloy it also counts how the atoms share the space.", "Our own script averages the atoms' charges, and gives any maximum of the density on a bond between two like atoms of a non-metal or metalloid to those atoms.", "Electrons between the atoms, as in an electride, count as an atom's unless the density has a maximum there.", "The values leave out spin–orbit coupling."], "values": {"mean_charges_e": {"Th": 1.46, "Ni": -1.07, "In": -0.39}, "charges_of_unlike_sites_e": {"Ni1": -0.85, "Ni2": -1.18}, "mean_basin_volumes_Å3": {"Th": 23.8, "Ni": 18.4, "In": 22.1}}, "structure": {"cell": {"a": 7.325, "c": 4.15}, "sites": [["Th", "3f", 0.4182, 0, 0], ["Ni", "1a", 0, 0, 0], ["Ni", "2d", "1/3", "2/3", 0.5], ["In", "3g", 0.7577, 0, 0.5]], "relaxed_in": "r²SCAN", "starting_structure": "a calculated one from the Materials Project"}, "ground_state": {"method": "r²SCAN", "program": "our DFT code", "energy_above_hull_meV_per_atom": 0, "magnetic_order": "none"}, "run_times": {"this_property": ["Our DFT code, r²SCAN single point with Bader charges (9 atoms, 588 k-points): 49 s on 4 vCPUs (AMD EPYC)."]}}